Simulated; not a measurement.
{"formula": "CaMn(SO4)2", "space_group": "P-3m1", "property": "refractive index and optical absorption", "method": {"name": "r²SCAN+U by independent particles, moved to HSE06's gap, without excitons, local fields, phonons or spin–orbit coupling", "program": "dft", "known_error": "We have no test on magnets, and in our tests on 54 other crystals with direct gaps over 1.2 eV, it missed the refractive index measured below the gap by 3% on average."}, "notes": ["In a magnet one shift for all transitions is crude, and those within an ion's own shell, which colour many such crystals, are missing.", "The onsets share the error of HSE06's gap. We have no test on such salts of divalent manganese, and in our tests on ten ionic halides without moments, to which it gave 4 to 6 eV, HSE06 was 1.1 to 2.6 eV narrower than the measured band gap.", "The remaining notes are on the crystal's structure and ground state.", "In our tests on oxides of divalent Mn or Ni, the gap in r²SCAN with a U was mostly too narrow, by up to 1.8 eV.", "r²SCAN+U can choose the wrong magnetic order, or give one to a crystal that really has none."], "values": {"refractive_index_at_long_wavelengths": 1.62, "electronic_permittivity": 2.64, "refractive_index_at_589_nm": 1.64, "refractive_index_at_589_nm_by_polarisation": {"across c": 1.63, "along c": 1.65}, "birefringence_at_long_wavelengths": 0.02, "birefringence_at_589_nm": 0.021, "abbe_number": 70, "onset_of_direct_absorption_at_1_per_μm_eV": 7.23, "onset_above_band_gap_eV": 1.08, "onset_of_direct_absorption_at_10_per_μm_eV": 7.46, "direct_absorption_at_589_nm_per_μm": 0, "efficiency_of_an_ideal_solar_cell_0.5_μm_thick_by_direct_absorption_percent": 0.0}, "structure": {"cell": {"a": 5.148, "c": 6.804}, "sites": [["Ca", "1a", 0, 0, 0], ["Mn", "1b", 0, 0, 0.5], ["S", "2d", "1/3", "2/3", 0.2119], ["O", "2d", "1/3", "2/3", -0.0033], ["O", "6i", 0.1764, 0.8236, 0.2835]], "relaxed_in": "r²SCAN+U (U = 1.7 eV on Mn)", "starting_structure": "a calculated one from the Alexandria database"}, "ground_state": {"method": "r²SCAN+U", "program": "dft", "energy_above_hull_meV_per_atom": 51, "magnetic_order": "antiferromagnetic"}, "notes_on_the_results": {"notes": ["Every transition is moved up by 1.09 eV, which makes the least direct gap 6.18 eV, as in HSE06. The band gap in HSE06 is 6.15 eV, and without phonons nothing is absorbed between the two.", "The transition across r²SCAN+U's least direct gap is forbidden or nearly so: its Kane energy 2|p|²/m is under 0.01 eV. The first transition at that point whose mean Kane energy is 1 eV or more lies 2.54 eV higher.", "Direct absorption that is under 1 per μm, but can still matter in a thick piece, begins at the least direct gap of 6.18 eV.", "Some polarisation reaches 1 per μm at 6.80 eV, and each has done so by 7.23 eV. But they don't all reach it at once until 7.42 eV. By axis, it is first reached at 7.20 eV across c and 6.82 eV along c.", "Up to 13 eV, the mean ε₂, smoothed by 0.1 eV, has peaks of 0.68 at 8.1 eV and 3.3 at 11.9 eV."]}, "run_times": {"this_property": ["HSE06 single point with band energies (24 atoms, 18 k-points, bands at 6 k-points, spin-polarised): 37 s on 16 vCPUs (AMD EPYC).", "r²SCAN+U single point with independent-particle optics (24 atoms, 144 k-points, 174 bands, k·p interpolation between the k-points, spin-polarised): 84 s on 16 vCPUs (AMD EPYC).", "r²SCAN+U single point with independent-particle optics (24 atoms, 144 k-points, 1 k-point for the optics, 64 empty bands, spin-polarised): 38 s on 16 vCPUs (AMD EPYC).", "Together these used 42 vCPU-minutes."]}}